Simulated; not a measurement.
{"subject": "Segregation of Cu in place of Co to the coincidence interface of Si-terminated CoSi2(111) with Ta-terminated WC-type TaN(0001)", "series": ["Guests in place of Co at the coincidence interface of Si-terminated CoSi2(111) with Ta-terminated WC-type TaN(0001), in which the guest changes", "Cu in place of Co at the interfaces of CoSi2 (fluorite), in which the other material or the faces that meet changes"], "method": "Plane-wave PAW r²SCAN, at a cutoff of 510 eV, with no spin–orbit coupling, zero-point energy or entropy. The periodic cell has 189 sites and one guest for every 0.86 nm² of the interface, 9.9 Å from its images. Its size is fixed, and its second interface, whose atoms are held, is 15.5 Å away across the CoSi2. The learned potential PET-MAD proposed forms at the interface from 50 starts. r²SCAN relaxed 6 of those forms, mostly the likeliest to be lowest. The perfect crystal, in a cell of 96 sites, was searched likewise. Throughout, the perfect crystal included, the guest replaces one Co atom. It may prefer another sort of site, which isn't compared here. A guest beside a vacancy wasn't tried, and a large one may lie lower there. Nor was it tried on the sites of the TaN or inside that, where it may lie lower. Relaxations ran to 0.015 eV/Å, looser than the program's default, on 4 k-points with a Gaussian smearing of 0.25 eV. Each energy is a single point on 24 k-points, at a smearing of 0.15 eV, with a search for lower electronic states, extrapolated to no smearing. In those the program solves a few k-points and interpolates to the rest, which isn't its default, and the search's trials take a coarser mesh. The other cells' meshes are about as dense. The other methods are such single points on r²SCAN's lowest structures, scaled to their own volume of CoSi2: PBEsol (480 eV, lengths × 0.9993) and RPBE (480 eV, lengths × 1.0144). Neighbours are an element's atoms up to 1.25 times as far as its nearest. A segregation energy is a form's energy less that of the guest's lowest form in the perfect crystal, so a negative one means that the interface binds it. Whether the guest would dissolve or precipitate isn't tested.", "known_errors": "In our tests on 6 cases at interfaces, twice the area moved the lowest segregation energy by 0.04 eV on average (8% of the mean size, and at most 0.11 eV), and the change in the work of separation by 0.07 eV on average (8% of the mean size, and at most 0.18 eV). Harder searches on other potentials found a form over 0.05 eV lower, in the bulk or at the interface, in none of 20 random cases, and on the faces in 4 of 20. None of those tests had a compound wire or SiO2. ", "lab_check": "Too few measurements could be compared to pass or fail our segregation energies at interfaces. Against the only one, a loosely measured enthalpy at Al's interface with Al₂O₃, r²SCAN bound the guest too weakly, by 57% of the measured size.", "clean_interface": {"method": "r²SCAN", "surface_cells_of_wire_and_partner": [7, 12], "angle_between_their_shortest_lattice_vectors_deg": 10.9, "wire_strain_percent": 0, "partner_principal_strains_percent": [-2.2, -2.2], "wire_thickness_A": 15.5, "partner_thickness_A": 11.0, "wire_atoms_in_a_full_layer": 21, "wire_atoms_added_at_the_interface": 0, "wires_outer_layers": [{"atoms": 21, "spacing_from_the_partners_first_layer_A": 2.78}], "pairs_across_the_interface": {"Co-N": {"shortest_A": 3.96}, "Co-Ta": {"shortest_A": 2.75, "within_3.55_A": {"pairs_per_nm2": 21.0, "mean_A": 3.06}}, "Si-N": {"shortest_A": 3.57}, "Si-Ta": {"shortest_A": 2.42, "within_3.37_A": {"pairs_per_nm2": 25.7, "mean_A": 2.79}}}, "a_layer_of_the_wire": "It has 3 planes, over which its values are means. The outermost plane is 2.15 Å from the partner's first layer.", "work_of_separation_J_m2": 3.88, "work_of_parting_one_layer_within_the_wire_J_m2": 2.96, "found_by": "learned potentials' searches over translations and the number of the wire's formula units, with the lowest forms relaxed in r²SCAN. The orientation and termination were chosen, and the interface was kept sharp."}, "in_the_perfect_crystal": [{"form": "in place of Co", "r²SCAN": {"site_without_the_guest": {"neighbours": "8 Si at a mean 2.30 Å", "Voronoi_volume_A3": 10.6}, "guest_to_neighbours_A": {"Si": [2.37, 2.37, 2.37, 2.37, 2.37, 2.37, 2.38, 2.38]}, "guest_Voronoi_volume_A3": 11.6, "largest_move_of_the_host_A": 0.08, "guest_Bader_charge_e": -0.86}}], "at_the_interface": [{"form": "in place of Co, 1.5 Å from the plane", "such_places_per_nm2": 1.17, "r²SCAN": {"site_without_the_guest": {"neighbours": "7 Si at a mean 2.36 Å and 3 Ta at a mean 3.12 Å", "Voronoi_volume_A3": 12.4}, "guest_to_neighbours_A": {"Si": [2.32, 2.36, 2.39, 2.42, 2.44, 2.6, 2.61], "Ta": [2.79, 3.19, 3.3]}, "guest_Voronoi_volume_A3": 13.4, "largest_move_of_the_host_A": 0.17, "guest_Bader_charge_e": -0.48, "segregation_energy_eV": 0.09}}, {"form": "in place of Co, 1.4 Å from the plane (the roomiest site)", "such_places_per_nm2": 1.17, "r²SCAN": {"site_without_the_guest": {"neighbours": "7 Si at a mean 2.39 Å and 3 Ta at a mean 3.03 Å", "Voronoi_volume_A3": 12.5}, "guest_to_neighbours_A": {"Si": [2.31, 2.32, 2.4, 2.42, 2.6, 2.6, 2.7], "Ta": [2.79, 2.99, 3.2]}, "guest_Voronoi_volume_A3": 13.6, "largest_move_of_the_host_A": 0.19, "guest_Bader_charge_e": -0.45, "segregation_energy_eV": 0.14}}, {"form": "in place of Co, 1.8 Å from the plane", "such_places_per_nm2": 1.17, "r²SCAN": {"site_without_the_guest": {"neighbours": "7 Si at a mean 2.27 Å", "Voronoi_volume_A3": 11.2}, "guest_to_neighbours_A": {"Si": [2.22, 2.29, 2.32, 2.34, 2.41, 2.41, 2.48], "Ta": [2.94, 3.48]}, "guest_Voronoi_volume_A3": 12.3, "largest_move_of_the_host_A": 0.12, "guest_Bader_charge_e": -0.76, "segregation_energy_eV": 0.23}}, {"form": "in place of Co, 1.9 Å from the plane (the tightest site)", "such_places_per_nm2": 1.17, "r²SCAN": {"site_without_the_guest": {"neighbours": "7 Si at a mean 2.23 Å and 1 Ta at a mean 2.94 Å", "Voronoi_volume_A3": 10.5}, "guest_to_neighbours_A": {"Si": [2.28, 2.28, 2.29, 2.32, 2.33, 2.33, 2.35], "Ta": [2.87]}, "guest_Voronoi_volume_A3": 11.5, "largest_move_of_the_host_A": 0.14, "guest_Bader_charge_e": -1.04, "segregation_energy_eV": 0.32}}, {"form": "in place of Co, 1.4 Å from the plane", "such_places_per_nm2": 1.17, "r²SCAN": {"site_without_the_guest": {"neighbours": "7 Si at a mean 2.34 Å and 3 Ta at a mean 3.02 Å", "Voronoi_volume_A3": 11.8}, "guest_to_neighbours_A": {"Si": [2.28, 2.33, 2.36, 2.38, 2.45, 2.61, 2.63], "Ta": [2.82, 2.98, 3.34]}, "guest_Voronoi_volume_A3": 12.9, "largest_move_of_the_host_A": 0.17, "guest_Bader_charge_e": -0.64, "segregation_energy_eV": 0.34}}, {"form": "in place of Co, 1.5 Å from the plane", "such_places_per_nm2": 1.17, "r²SCAN": {"site_without_the_guest": {"neighbours": "7 Si at a mean 2.32 Å and 3 Ta at a mean 3.08 Å", "Voronoi_volume_A3": 11.5}, "guest_to_neighbours_A": {"Si": [2.26, 2.31, 2.32, 2.33, 2.43, 2.55, 2.6], "Ta": [2.78, 3.27, 3.38]}, "guest_Voronoi_volume_A3": 12.6, "largest_move_of_the_host_A": 0.24, "guest_Bader_charge_e": -0.75, "segregation_energy_eV": 0.43}}], "lowest_form": {"segregation_energy_eV": {"r²SCAN": 0.09, "PBEsol": 0.03, "RPBE": -0.01}, "agreement": "In r²SCAN the guest prefers the bulk. In PBEsol and RPBE the value is within 0.05 eV of zero. They span 0.10 eV, or 111% of the largest."}, "cohesion": {"method": "The cell is parted between its two materials by 13 Å of vacuum, with a dipole correction, and relaxed. The change in the work of separation is the guest's energy on the faces less that in its lowest form at the interface (Rice and Wang's measure), so a positive one strengthens it and a negative one embrittles it. This is ideal brittle parting, with no plasticity, and it matters only as far as the guest gathers there. r²SCAN relaxed 2 of the potential's forms on the faces. The two materials stay joined at the cell's second interface.", "lab_check": "This sort missed its lab check, of the sign of a guest's effect on adhesion. With the guest in the lowest form that counted on either face, r²SCAN (in some cases r²SCAN+rVV10) had the right sign in 12 of 13 cases where it lowers a measured adhesion, and in 6 of 11 where it raises one (3 of 11 before we found values on oxides' faces unsound, and stopped counting them). With the guest kept on the wire's face those were 9 of 13 and 9 of 11. Most of the measurements are loose, and a bare face can be far more reactive than a real one.", "with_the_guest_on_the_face_of_the_wire": {"form": "in place of Co, 0.5 Å beneath the outermost plane of the face of CoSi2, though open to the vacuum", "r²SCAN": {"site_without_the_guest": {"neighbours": "7 Si at a mean 2.28 Å"}, "guest_to_neighbours_A": {"Si": [2.36, 2.36, 2.36, 2.4, 2.4, 2.4, 2.49]}, "largest_move_of_the_host_A": 0.16, "guest_Bader_charge_e": -0.57, "change_in_work_function_eV": -0.03, "segregation_energy_eV": -0.57}, "change_in_work_of_separation_eV_per_guest": {"r²SCAN": -0.66, "PBEsol": -0.59, "RPBE": -0.54}, "at_this_coverage": {"r²SCAN": {"J_m2": -0.12, "percent_of_the_clean_work": -3.2}}, "agreement": "The methods agree on the sign. In r²SCAN, PBEsol and RPBE it lowers the work of separation of the interface. They span 0.12 eV, or 18% of the largest."}, "with_the_guest_on_the_face_of_the_other_material": {"form": "2.0 Å beyond the outermost plane of the face of TaN, with one Co site left empty on the other face", "r²SCAN": {"site_without_the_guest": {"neighbours": "7 Si at a mean 2.28 Å"}, "guest_to_neighbours_A": {"Ta": [2.59, 2.59, 2.59], "N": [3.44]}, "largest_move_of_the_host_A": 0.13, "guest_Bader_charge_e": -0.39, "change_in_work_function_eV": -0.48, "segregation_energy_eV": 0.45}, "change_in_work_of_separation_eV_per_guest": {"r²SCAN": 0.37, "PBEsol": 0.53, "RPBE": 0.13}, "at_this_coverage": {"r²SCAN": {"J_m2": 0.07, "percent_of_the_clean_work": 1.8}}, "agreement": "The methods agree on the sign. In r²SCAN, PBEsol and RPBE it raises the work of this parting, which isn't the easiest. They span 0.40 eV, or 75% of the largest."}, "notes_on_the_results": {"doubts": ["The clean CoSi2 parts more easily within itself, so this isn't where the joint would break, and its own atoms may also gain by staying on the other face."]}}, "structure": {"about": "The lowest form at the interface, relaxed in r²SCAN, in Å, from the guest outwards. The interface is normal to z.", "cell": [[9.396, 3.255, 0.0], [-7.517, 6.51, 0.0], [-0.164, 0.915, 26.537]], "atoms": "Cu 0.00 0.00 0.00; Si -1.81 -1.40 0.37; Si 0.21 2.33 0.31; Si 1.90 -1.39 0.41; Si -1.94 1.00 -1.06; Si 1.93 1.00 -1.12; Si -0.01 -0.10 -2.59; Si -0.07 -2.36 -1.11; Ta 0.70 -0.84 2.56; Ta -0.23 1.83 2.61; Ta -2.07 -0.26 2.56; Co -1.91 3.05 0.00; Co -3.64 -0.19 -0.06; Co 3.68 -0.07 -0.08; Co 2.00 3.18 -0.41; Ta 2.60 1.31 2.44; Co 1.84 -3.38 -0.55; Co -1.88 0.97 -3.29; Co 1.87 0.93 -3.36; Co -1.98 -3.50 -0.12; Co -0.05 -2.27 -3.34; Ta -1.12 -3.04 2.47; N 1.07 0.77 4.01; N -0.83 -1.40 3.98; Si -0.01 4.22 -1.11; Si 3.82 2.12 0.29; Si 0.09 -4.40 0.36; Si -1.88 3.14 -2.54; Si -4.01 2.03 0.39; Si -3.74 -0.14 -2.55; Si 3.75 -2.31 -1.10; Si 3.75 -0.13 -2.55; Si 1.91 3.13 -2.68; Si -3.78 -2.32 -1.06; Ta 3.61 -1.35 2.45; Ta 1.73 -3.53 2.39; Si 0.00 2.04 -4.14; Ta -2.94 2.44 2.60; N -1.77 1.33 4.06; Si -1.91 -3.40 -2.58; Si -1.92 -1.19 -4.13; Si 1.88 -1.23 -4.15; Si 1.88 -3.39 -2.76; N 2.02 -1.92 3.93; Ta 1.70 3.97 2.49; N 0.15 3.48 4.01; Co -0.02 4.20 -3.34; N -3.64 -0.84 3.92; Ta -4.86 0.26 2.46; N 3.90 0.25 3.88; Co -3.77 -2.30 -3.32; Ta 0.76 -0.85 5.42; Co 3.79 -2.27 -3.35; Si 5.47 -1.23 0.30; N 0.14 -4.12 3.92; N 2.96 2.93 3.95; Ta -0.18 1.86 5.45; Si -5.56 0.96 -1.18; Ta -2.07 -0.31 5.42; Si -3.73 2.06 -4.15; Si 3.75 2.01 -4.15; Ta 5.47 0.79 2.27; Si -1.88 0.96 -5.64; Si 1.87 0.95 -5.67; Si -0.01 -4.47 -4.14; Si -0.01 -2.29 -5.66; Ta 2.64 1.32 5.39; Ta -1.12 -3.02 5.39; N -4.56 1.88 3.95; Ta 3.58 -1.38 5.39; Co -5.59 0.93 -3.43; Ta -3.01 2.42 5.43; Ta 1.70 -3.56 5.38; Co -0.01 2.04 -6.42; N 4.85 -2.45 3.98; Co -1.89 -1.20 -6.42; Co 1.87 -1.22 -6.43; Ta 1.71 4.03 5.41; N 1.08 0.78 6.86; N -0.81 -1.40 6.85; Si -0.01 4.21 -5.66; Si 5.65 -1.20 -4.15; Si -3.77 -2.30 -5.65; Si 3.76 -2.30 -5.66; Ta 6.46 -1.97 2.49; Si -0.01 -0.13 -7.21; N -1.74 1.32 6.87; Ta -4.89 0.24 5.39; N 2.02 -1.94 6.85; Ta 5.46 0.78 5.35; N 0.14 3.50 6.88; Co -3.76 2.04 -6.43; Co 3.75 2.04 -6.44; N 6.71 -0.30 3.90; N -3.63 -0.85 6.84; Co -0.02 -4.46 -6.43; N 3.89 0.24 6.84; N 0.14 -4.11 6.86; N 2.95 2.95 6.86; Si -1.88 3.13 -7.18; Si 1.87 3.13 -7.20; Si -5.64 0.96 -5.71; Si 3.75 -0.13 -7.19; Si -3.77 -0.13 -7.21; Si 1.87 -3.39 -7.19; Si -1.89 -3.37 -7.21; Ta 0.77 -0.85 8.30; N -4.57 1.87 6.85; Ta -0.17 1.87 8.32; Ta -2.06 -0.31 8.29; Ta 6.40 -1.93 5.41; Co 5.64 -1.21 -6.43; N 4.83 -2.46 6.86; Ta 2.64 1.32 8.32; Ta -1.12 -3.03 8.30; Si 0.01 2.02 -8.72; Si 1.86 -1.21 -8.72; Si -1.89 -1.21 -8.72; Ta -3.00 2.41 8.30; Ta 3.58 -1.39 8.32; Ta 1.70 -3.56 8.31; Ta 1.70 4.04 8.36; Co -0.01 -0.14 -9.52; N 6.71 -0.30 6.84; Ta -4.88 0.24 8.30; Si -3.77 2.03 -8.72; Si 3.75 2.07 -8.72; Si -0.04 -4.48 -8.71; N 1.09 0.76 9.74; N -0.82 -1.41 9.71; Ta 5.45 0.78 8.28; N -1.73 1.32 9.71; N 2.02 -1.95 9.75; Co -1.86 3.11 -9.48; Co 1.87 3.13 -9.52; Co 3.75 -0.09 -9.49; Co -3.76 -0.12 -9.53; Co 1.83 -3.40 -9.49; Co -1.90 -3.37 -9.53; N -3.63 -0.83 9.70; N 0.14 3.49 9.81; Si 5.64 -1.20 -8.72; Si 1.86 0.96 -10.28; N 3.88 0.24 9.75; Si -1.88 0.96 -10.29; Si -0.02 -2.31 -10.30; N 0.13 -4.11 9.80; N 2.96 2.96 9.80; Ta 6.40 -1.93 8.32; N -4.55 1.89 9.74; Si 3.75 -2.30 -10.08; N 4.84 -2.46 9.76; Si -3.78 -2.29 -10.30; Ta 0.73 -0.92 11.16; Ta -0.17 1.82 11.22; Ta -2.06 -0.31 11.21; Ta 2.59 1.32 11.24; Ta -1.16 -3.00 11.20; Si 0.02 -0.13 -11.77; Si -5.65 0.95 -10.29; Ta -2.92 2.41 11.16; N 6.69 -0.31 9.73; Ta 3.58 -1.39 11.30; Ta -4.84 0.26 11.21; Ta 1.70 4.03 11.46; Si -1.87 3.13 -11.73; Si 3.73 -0.10 -11.74; Si 1.86 3.13 -11.77; Si 1.84 -3.40 -11.74; Si -3.79 -0.09 -11.77; Si -1.92 -3.41 -11.77; Ta 5.41 0.84 11.15; Co 1.77 0.97 -12.70; Co -1.89 0.96 -12.76; Si 7.51 -2.29 -10.28; Ta -5.79 2.91 11.24; Co -0.03 -2.30 -12.78; Co 3.74 -2.30 -12.27; Si -1.90 -1.21 -12.87; Ta 6.42 -1.89 11.25; Si -0.05 2.17 -13.17; Si 2.02 -1.25 -13.20; Co -3.78 -2.29 -12.78; Si 3.65 1.95 -13.17; Si -3.82 2.20 -13.20; Si 0.11 -4.50 -13.17; Co -5.62 0.88 -12.71; Si 5.51 -1.33 -13.20; Co 7.55 -2.22 -12.70"}, "run_times": ["relaxations with the learned potential PET-MAD, which propose the guest's sites, 3 runs (96 to 189 atoms): 48 to 342 s each on 16 vCPUs (AMD EPYC).", "r²SCAN relaxation, 10 runs (96 to 189 atoms): 69 to 2,716 s each on 8 vCPUs (AMD EPYC, Intel Xeon).", "r²SCAN single point, with a search for lower electronic states, in the DFT code, 2 runs (96 atoms): 477 to 494 s each on 8 vCPUs (AMD EPYC).", "PBEsol stresses of the perfect crystal, for its lattice, in the DFT code (3 atoms): 6 s on 16 vCPUs (AMD EPYC).", "PBEsol single point, with a search for lower electronic states, in the DFT code, 2 runs (96 atoms): 231 to 275 s each on 8 vCPUs (AMD EPYC).", "RPBE stresses of the perfect crystal, for its lattice, in the DFT code (3 atoms): 6 s on 16 vCPUs (AMD EPYC).", "RPBE single point, with a search for lower electronic states, in the DFT code, 2 runs (96 atoms): 225 to 416 s each on 8 vCPUs (AMD EPYC, Intel Xeon).", "r²SCAN single point, with a search for lower electronic states, in the DFT code, 2 runs (189 atoms): 69 to 684 s each on one H200.", "r²SCAN single point, with a search for lower electronic states, in the DFT code, 8 runs (189 atoms): 69 to 621 s each on one H100.", "PBEsol single point, with a search for lower electronic states, in the DFT code, 3 runs (189 atoms): 32 to 44 s each on one H100.", "PBEsol single point, with a search for lower electronic states, in the DFT code, 2 runs (189 atoms): 41 to 43 s each on one H200.", "RPBE single point, with a search for lower electronic states, in the DFT code, 3 runs (189 atoms): 31 to 52 s each on one H100.", "RPBE single point, with a search for lower electronic states, in the DFT code, 2 runs (189 atoms): 30 to 46 s each on one H200.", "r²SCAN relaxation (189 atoms): 21 s on one H200.", "r²SCAN relaxation, 3 runs (189 atoms): 20 to 22 s each on one H100."]}